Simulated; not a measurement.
{"material": "amorphous Nb₀.₇Si₀.₃O₂.₃₅ on InAlAs₂", "family": "amorphous insulators on silicon, germanium and other cubic channels", "design": {"channel": "InAlAs2", "host": "Nb", "guest": "Si", "share": 0.3, "nitrogen": 0}, "what": "one periodic stack of amorphous Nb₀.₇Si₀.₃O₂.₃₅ and InAlAs₂(001), with two interfaces", "formula": "Al24In24Nb30As40O113Si13", "method": "A stack is periodic, with two abrupt interfaces on InAlAs₂(001), and has no native oxide, interlayer, hydrogen or fixed charge. Both of the channel's faces end in Al and In. The insulator has just enough extra anions to take the electrons of the faces' cut bonds. The channel is an unstrained, ordered cell of eight atoms, and not a random alloy. The insulator was melted and quenched between the faces by the learned potential PET-MAD, with every mass set to 25 u, under restraints that keep the channel whole, its back bonds free of anions, the anions apart and the film unpolarised. Then r²SCAN relaxed it for up to about eight steps at one k-point, with the channel's inner planes held, and lined up the two sides by the potentials at their atoms. The insulator's edges are medians over 6 cells of the glass alone, which PET-MAD quenched and r²SCAN relaxed. They are from PBE0 with 1/ε∞ of exact exchange, in one snapshot of PET-MAD's zero-point and 300 K vibrations. The channel's edges are HSE06's at r²SCAN's lattice, with the valence edge raised as spin–orbit coupling raises r²SCAN's. The code is our DFT code, but for the channel's lattice and spin–orbit shift and the glass's ε∞, which are VASP's.", "check_against_measurements": {"summary": "This method failed its check, against internal photoemission from one group on 12 channels and photoemission from seven groups on silicon. Between channels, a change in the insulator's conduction edge over the channel's valence edge was 0.68 eV off (root mean square), where 0.5 was allowed and predicting no change gives 0.70. A change of insulator was 0.69 eV off for electrons, against 0.64, and 0.87 for holes, against 0.92. Without silica, both were about twice as far off as predicting no change. Against internal photoemission, the conduction edges of insulators other than silica lay 0.5 eV too low on silicon, on average, and 0.5 eV too high on germanium. Barriers for holes were 0.7 eV too high on average, and Al₂O₃'s and HfO₂'s on silicon 0.9 to 2.3 eV too high. Nine of the alloy channels weren't compared, SiGe among them. The channel's gap, which the barrier for electrons subtracts, is unchecked, as are the density, the permittivity and the bonds.", "properties": {}}, "caveats": ["The potential feels no long-range field, and it sets where the ions near the interface end up, and so the interface's dipole. Melting eight pairs again in r²SCAN moved their mean barriers by up to 0.7 eV, and the standard errors leave that out.", "A stack has a gap if r²SCAN gives it over 0.3 eV at its one k-point. The others are averaged in, and the mean is unsound if they are the majority.", "By our own rule, a cell is partly crystallised if its cations' strongest Bragg peak is over half a perfect crystal's. Glassy ones have 0.15 to 0.4 of it, and some lie between.", "The hybrid's gaps of these glasses can miss those of real films by about 2 eV either way. Silica's is 9.9 eV against a measured 8.9 (Afanas'ev and Stesmans, 2000)."], "this_stack": {"electron_barrier_ev": -0.052, "hole_barrier_ev": 4.403, "r2scan_gap_at_one_k_point_ev": 0.233}, "mean_of_all_stacks": {"electron_barrier_ev": 0.411, "hole_barrier_ev": 3.941, "percent_with_a_gap": 90.0}, "partly_crystallised": false, "strongest_bragg_peak_of_the_cations": 0.161, "mean_atom_of_the_channel_faces": {"bonds_to_insulator_anions": 2.375, "bonds_to_insulator_cations": 0.125, "bonds_along_the_face": 0.0, "share_with_under_four_bonds": 0.0}, "largest_force_left_ev_angstrom": 0.072, "quench_ps": 13.8, "structure_from_learned_potential": {"lattice_angstrom": [[11.771, 0.0, 0.0], [0.0, 11.771, 0.0], [0.0, 0.0, 35.002]], "sites_fractional": [["Al", 0.9896, 0.0581, 0.447], ["In", 0.2862, 0.2663, 0.4172], ["Al", 0.015, 0.5275, 0.4288], ["In", 0.2161, 0.7265, 0.41], ["Al", 0.5131, 0.9987, 0.4245], ["In", 0.7239, 0.2413, 0.4024], ["Al", 0.472, 0.4863, 0.4314], ["In", 0.783, 0.7701, 0.419], ["As", 0.1163, 0.3813, 0.3849], ["As", 0.3966, 0.1229, 0.3746], ["As", 0.0959, 0.8779, 0.3756], ["As", 0.3909, 0.6225, 0.3822], ["As", 0.5949, 0.3949, 0.3779], ["As", 0.8977, 0.1265, 0.3797], ["As", 0.6215, 0.873, 0.3791], ["As", 0.8929, 0.6202, 0.3791], ["Al", 0.0051, 0.2561, 0.3381], ["In", 0.2471, 0.9974, 0.3376], ["Al", 0.0004, 0.7475, 0.3348], ["In", 0.2501, 0.4987, 0.3383], ["Al", 0.4984, 0.253, 0.3349], ["In", 0.7552, 0.003, 0.337], ["Al", 0.5018, 0.7499, 0.3375], ["In", 0.7499, 0.5019, 0.337], ["As", 0.1142, 0.125, 0.2943], ["As", 0.3858, 0.375, 0.2943], ["As", 0.1142, 0.625, 0.2943], ["As", 0.3858, 0.875, 0.2943], ["As", 0.6142, 0.125, 0.2943], ["As", 0.8858, 0.375, 0.2943], ["As", 0.6142, 0.625, 0.2943], ["As", 0.8858, 0.875, 0.2943], ["Al", 0.0, 0.0, 0.2522], ["In", 0.25, 0.25, 0.2522], ["Al", 0.0, 0.5, 0.2522], ["In", 0.25, 0.75, 0.2522], ["Al", 0.5, 0.0, 0.2522], ["In", 0.75, 0.25, 0.2522], ["Al", 0.5, 0.5, 0.2522], ["In", 0.75, 0.75, 0.2522], ["As", 0.1142, 0.375, 0.2102], ["As", 0.3858, 0.125, 0.2102], ["As", 0.1142, 0.875, 0.2102], ["As", 0.3858, 0.625, 0.2102], ["As", 0.6142, 0.375, 0.2102], ["As", 0.8858, 0.125, 0.2102], ["As", 0.6142, 0.875, 0.2102], ["As", 0.8858, 0.625, 0.2102], ["Al", 0.0, 0.25, 0.1681], ["In", 0.25, 0.0, 0.1681], ["Al", 0.0, 0.75, 0.1681], ["In", 0.25, 0.5, 0.1681], ["Al", 0.5, 0.25, 0.1681], ["In", 0.75, 0.0, 0.1681], ["Al", 0.5, 0.75, 0.1681], ["In", 0.75, 0.5, 0.1681], ["As", 0.1142, 0.125, 0.1261], ["As", 0.3858, 0.375, 0.1261], ["As", 0.1142, 0.625, 0.1261], ["As", 0.3858, 0.875, 0.1261], ["As", 0.6142, 0.125, 0.1261], ["As", 0.8858, 0.375, 0.1261], ["As", 0.6142, 0.625, 0.1261], ["As", 0.8858, 0.875, 0.1261], ["Al", 0.005, 0.9937, 0.0837], ["In", 0.2547, 0.2461, 0.0837], ["Al", 0.9992, 0.4978, 0.0849], ["In", 0.2579, 0.74, 0.0849], ["Al", 0.5052, 0.9965, 0.0866], ["In", 0.7521, 0.2512, 0.081], ["Al", 0.4976, 0.4964, 0.0826], ["In", 0.7556, 0.7481, 0.0844], ["As", 0.1125, 0.3738, 0.0431], ["As", 0.4048, 0.1264, 0.046], ["As", 0.1052, 0.8499, 0.045], ["As", 0.3938, 0.6264, 0.0398], ["As", 0.6113, 0.375, 0.0398], ["As", 0.8998, 0.1233, 0.0382], ["As", 0.6191, 0.8743, 0.045], ["As", 0.8921, 0.6227, 0.0429], ["Al", 0.0355, 0.2353, 0.997], ["In", 0.2701, 0.9692, 0.0225], ["Al", 0.9957, 0.7009, 0.9856], ["In", 0.2314, 0.5198, 0.0041], ["Al", 0.5258, 0.2482, 0.9897], ["In", 0.7348, 0.018, 0.0028], ["Al", 0.527, 0.7545, 0.9935], ["In", 0.7253, 0.5383, 0.0026], ["O", 0.6245, 0.658, 0.828], ["O", 0.324, 0.5529, 0.7143], ["O", 0.4836, 0.1304, 0.7062], ["Si", 0.5632, 0.0913, 0.5477], ["O", 0.9637, 0.6953, 0.52], ["O", 0.6078, 0.9841, 0.9036], ["O", 0.5413, 0.9654, 0.5659], ["Nb", 0.8962, 0.3052, 0.485], ["O", 0.2879, 0.9924, 0.6699], ["O", 0.0059, 0.8468, 0.9679], ["O", 0.2627, 0.0156, 0.5179], ["O", 0.0686, 0.3377, 0.6731], ["O", 0.5129, 0.7687, 0.6033], ["O", 0.8762, 0.6572, 0.9578], ["O", 0.5648, 0.5655, 0.7602], ["Nb", 0.4704, 0.9427, 0.7913], ["O", 0.5901, 0.8591, 0.9572], ["O", 0.9949, 0.5246, 0.7269], ["Nb", 0.1539, 0.5348, 0.9161], ["O", 0.7588, 0.6157, 0.5371], ["Si", 0.6849, 0.8854, 0.9241], ["Nb", 0.5746, 0.648, 0.6336], ["O", 0.7058, 0.7844, 0.8952], ["Nb", 0.4423, 0.9347, 0.9382], ["Si", 0.2341, 0.9102, 0.5501], ["O", 0.2215, 0.4365, 0.9491], ["O", 0.9505, 0.2971, 0.7458], ["O", 0.925, 0.7644, 0.8953], ["O", 0.447, 0.0991, 0.9264], ["O", 0.2719, 0.4061, 0.6633], ["O", 0.0919, 0.6412, 0.4495], ["O", 0.2369, 0.826, 0.8431], ["O", 0.623, 0.593, 0.6852], ["Nb", 0.6056, 0.4718, 0.7187], ["O", 0.9009, 0.174, 0.5998], ["O", 0.4368, 0.3841, 0.5972], ["O", 0.7213, 0.1734, 0.74], ["O", 0.199, 0.0907, 0.749], ["Si", 0.1936, 0.3176, 0.6904], ["O", 0.799, 0.928, 0.9453], ["O", 0.5751, 0.0631, 0.7899], ["Nb", 0.8489, 0.8031, 0.6204], ["Si", 0.4893, 0.836, 0.5634], ["O", 0.4883, 0.7197, 0.8989], ["O", 0.7058, 0.7173, 0.4701], ["O", 0.5567, 0.8196, 0.7672], ["O", 0.4806, 0.416, 0.6905], ["Si", 0.3736, 0.4957, 0.6765], ["Si", 0.2544, 0.6341, 0.7432], ["O", 0.6092, 0.1232, 0.4306], ["O", 0.156, 0.1673, 0.9784], ["O", 0.3573, 0.8961, 0.8958], ["Nb", 0.9647, 0.8993, 0.9213], ["O", 0.7615, 0.2473, 0.4664], ["Si", 0.3329, 0.1394, 0.511], ["O", 0.6015, 0.9436, 0.4659], ["O", 0.7472, 0.3931, 0.708], ["O", 0.616, 0.5302, 0.6051], ["Si", 0.9202, 0.0899, 0.6363], ["O", 0.9509, 0.0588, 0.9065], ["O", 0.3734, 0.9622, 0.4399], ["Si", 0.8647, 0.6954, 0.552], ["Si", 0.1038, 0.3458, 0.8444], ["O", 0.5442, 0.5545, 0.4684], ["O", 0.1667, 0.4355, 0.8723], ["O", 0.2847, 0.1572, 0.4688], ["Nb", 0.0491, 0.7854, 0.484], ["O", 0.9955, 0.5522, 0.9052], ["O", 0.542, 0.7504, 0.5305], ["Nb", 0.2855, 0.1584, 0.9471], ["Nb", 0.2244, 0.9879, 0.457], ["O", 0.3896, 0.1837, 0.7695], ["O", 0.3763, 0.3879, 0.4444], ["O", 0.9506, 0.396, 0.6031], ["O", 0.3485, 0.1635, 0.6116], ["O", 0.1388, 0.0502, 0.8269], ["O", 0.776, 0.5783, 0.8934], ["O", 0.5641, 0.2068, 0.5724], ["O", 0.8701, 0.1631, 0.6734], ["O", 0.2045, 0.4401, 0.5896], ["O", 0.6029, 0.1181, 0.98], ["Nb", 0.3002, 0.3039, 0.588], ["O", 0.5793, 0.4967, 0.8917], ["Nb", 0.9173, 0.2184, 0.9082], ["O", 0.5856, 0.3042, 0.9452], ["O", 0.3543, 0.7017, 0.7653], ["O", 0.1587, 0.2434, 0.612], ["O", 0.939, 0.441, 0.4615], ["O", 0.9641, 0.7735, 0.6576], ["O", 0.927, 0.8057, 0.4533], ["Nb", 0.4997, 0.6855, 0.7901], ["O", 0.6009, 0.4414, 0.5335], ["O", 0.1888, 0.3448, 0.7355], ["O", 0.4008, 0.8321, 0.9789], ["Nb", 0.592, 0.372, 0.5776], ["O", 0.3792, 0.9514, 0.7473], ["O", 0.759, 0.438, 0.9549], ["O", 0.6042, 0.6386, 0.9802], ["O", 0.248, 0.1944, 0.6835], ["O", 0.2414, 0.1193, 0.896], ["O", 0.7132, 0.7472, 0.6391], ["O", 0.9052, 0.6615, 0.5951], ["O", 0.8228, 0.3363, 0.8866], ["O", 0.2104, 0.8211, 0.4627], ["O", 0.2529, 0.6515, 0.9004], ["Nb", 0.3505, 0.7327, 0.8663], ["O", 0.114, 0.6208, 0.9698], ["O", 0.3999, 0.6221, 0.8328], ["O", 0.5706, 0.336, 0.756], ["Nb", 0.6998, 0.0613, 0.4727], ["Si", 0.8683, 0.2998, 0.5849], ["Nb", 0.3292, 0.07, 0.7131], ["Nb", 0.6118, 0.1529, 0.9174], ["O", 0.0286, 0.4116, 0.8118], ["O", 0.7687, 0.1585, 0.9273], ["Nb", 0.8331, 0.2576, 0.7151], ["O", 0.1139, 0.9134, 0.9004], ["O", 0.0308, 0.2587, 0.8703], ["O", 0.4659, 0.1113, 0.5148], ["O", 0.0549, 0.0702, 0.6442], ["O", 0.8213, 0.8239, 0.5651], ["Si", 0.8883, 0.6359, 0.9125], ["O", 0.1336, 0.0716, 0.4248], ["Nb", 0.2108, 0.0897, 0.6293], ["O", 0.8862, 0.3081, 0.5387], ["O", 0.1804, 0.5501, 0.7711], ["O", 0.0695, 0.5637, 0.6522], ["O", 0.2966, 0.2436, 0.5383], ["Nb", 0.623, 0.6488, 0.8799], ["O", 0.9941, 0.1947, 0.4715], ["O", 0.8588, 0.9687, 0.6298], ["O", 0.3503, 0.0296, 0.8237], ["O", 0.8425, 0.0194, 0.4583], ["Nb", 0.2518, 0.1394, 0.7963], ["O", 0.6165, 0.2498, 0.8781], ["O", 0.0595, 0.9597, 0.4788], ["Nb", 0.0709, 0.4335, 0.7595], ["O", 0.9695, 0.2738, 0.9538], ["Nb", 0.0866, 0.4329, 0.6274], ["O", 0.4613, 0.8276, 0.8291], ["Nb", 0.0146, 0.6826, 0.6998], ["Nb", 0.5547, 0.1838, 0.7514], ["O", 0.3542, 0.8459, 0.5565], ["O", 0.1656, 0.7122, 0.7195], ["Nb", 0.6288, 0.6379, 0.5042], ["O", 0.6857, 0.0882, 0.526], ["Nb", 0.2169, 0.9764, 0.8654], ["O", 0.1351, 0.8328, 0.5348], ["O", 0.7409, 0.3344, 0.5965], ["O", 0.3814, 0.2594, 0.9723], ["O", 0.3032, 0.0056, 0.9636], ["Nb", 0.691, 0.3952, 0.9114], ["O", 0.1988, 0.2758, 0.8185], ["O", 0.2064, 0.9839, 0.589], ["O", 0.9237, 0.7387, 0.7335], ["O", 0.4226, 0.59, 0.6477]]}, "structure_after_r2scan": {"lattice_angstrom": [[11.771, 0.0, 0.0], [0.0, 11.771, 0.0], [0.0, 0.0, 35.002]], "sites_fractional": [["Al", 0.9746, 0.0619, 0.4458], ["In", 0.2807, 0.2692, 0.4169], ["Al", 0.0083, 0.5271, 0.4282], ["In", 0.22, 0.7245, 0.4126], ["Al", 0.4987, 0.006, 0.4218], ["In", 0.7208, 0.2415, 0.4018], ["Al", 0.4743, 0.4832, 0.4305], ["In", 0.7792, 0.7792, 0.4139], ["As", 0.1125, 0.3829, 0.3849], ["As", 0.3904, 0.1287, 0.3735], ["As", 0.1034, 0.8752, 0.3768], ["As", 0.3928, 0.6244, 0.3831], ["As", 0.5958, 0.396, 0.3771], ["As", 0.8934, 0.1279, 0.3795], ["As", 0.6142, 0.8794, 0.3778], ["As", 0.8898, 0.6222, 0.3784], ["Al", 0.0047, 0.2561, 0.338], ["In", 0.2468, 0.9965, 0.337], ["Al", 0.0021, 0.7491, 0.3353], ["In", 0.2509, 0.5003, 0.3388], ["Al", 0.4994, 0.2539, 0.3344], ["In", 0.7538, 0.003, 0.3362], ["Al", 0.5012, 0.7504, 0.3368], ["In", 0.7507, 0.5025, 0.3362], ["As", 0.1142, 0.125, 0.2943], ["As", 0.3858, 0.375, 0.2943], ["As", 0.1142, 0.625, 0.2943], ["As", 0.3858, 0.875, 0.2943], ["As", 0.6142, 0.125, 0.2943], ["As", 0.8858, 0.375, 0.2943], ["As", 0.6142, 0.625, 0.2943], ["As", 0.8858, 0.875, 0.2943], ["Al", 0.0, 0.0, 0.2522], ["In", 0.25, 0.25, 0.2522], ["Al", 0.0, 0.5, 0.2522], ["In", 0.25, 0.75, 0.2522], ["Al", 0.5, 0.0, 0.2522], ["In", 0.75, 0.25, 0.2522], ["Al", 0.5, 0.5, 0.2522], ["In", 0.75, 0.75, 0.2522], ["As", 0.1142, 0.375, 0.2102], ["As", 0.3858, 0.125, 0.2102], ["As", 0.1142, 0.875, 0.2102], ["As", 0.3858, 0.625, 0.2102], ["As", 0.6142, 0.375, 0.2102], ["As", 0.8858, 0.125, 0.2102], ["As", 0.6142, 0.875, 0.2102], ["As", 0.8858, 0.625, 0.2102], ["Al", 0.0, 0.25, 0.1681], ["In", 0.25, 0.0, 0.1681], ["Al", 0.0, 0.75, 0.1681], ["In", 0.25, 0.5, 0.1681], ["Al", 0.5, 0.25, 0.1681], ["In", 0.75, 0.0, 0.1681], ["Al", 0.5, 0.75, 0.1681], ["In", 0.75, 0.5, 0.1681], ["As", 0.1142, 0.125, 0.1261], ["As", 0.3858, 0.375, 0.1261], ["As", 0.1142, 0.625, 0.1261], ["As", 0.3858, 0.875, 0.1261], ["As", 0.6142, 0.125, 0.1261], ["As", 0.8858, 0.375, 0.1261], ["As", 0.6142, 0.625, 0.1261], ["As", 0.8858, 0.875, 0.1261], ["Al", 0.0044, 0.9933, 0.0827], ["In", 0.2531, 0.2471, 0.0843], ["Al", 0.9959, 0.5011, 0.085], ["In", 0.2532, 0.7435, 0.0847], ["Al", 0.5039, 0.9988, 0.0864], ["In", 0.7487, 0.2534, 0.0817], ["Al", 0.4951, 0.4978, 0.0821], ["In", 0.7538, 0.7505, 0.0847], ["As", 0.1078, 0.3743, 0.0434], ["As", 0.4008, 0.1276, 0.0457], ["As", 0.1042, 0.8517, 0.0422], ["As", 0.3896, 0.6303, 0.0379], ["As", 0.6053, 0.3721, 0.0386], ["As", 0.8914, 0.1249, 0.0371], ["As", 0.6169, 0.8763, 0.0437], ["As", 0.8864, 0.6238, 0.042], ["Al", 0.0187, 0.2462, 0.997], ["In", 0.2787, 0.9608, 0.0209], ["Al", 0.9877, 0.7047, 0.9854], ["In", 0.227, 0.5169, 0.0039], ["Al", 0.5109, 0.2405, 0.9902], ["In", 0.723, 0.0234, 0.0006], ["Al", 0.5189, 0.7654, 0.9927], ["In", 0.7109, 0.545, 0.0041], ["O", 0.6055, 0.6565, 0.824], ["O", 0.281, 0.5769, 0.7066], ["O", 0.4703, 0.1253, 0.7054], ["Si", 0.5462, 0.0847, 0.5508], ["O", 0.9503, 0.6907, 0.5176], ["O", 0.5896, 0.9941, 0.9014], ["O", 0.5247, 0.9564, 0.5661], ["Nb", 0.8836, 0.307, 0.4855], ["O", 0.2715, 0.9925, 0.67], ["O", 0.9929, 0.8523, 0.9675], ["O", 0.2417, 0.0163, 0.5171], ["O", 0.0502, 0.3298, 0.6749], ["O", 0.4898, 0.757, 0.5996], ["O", 0.8704, 0.6633, 0.9563], ["O", 0.5426, 0.5714, 0.7565], ["Nb", 0.4515, 0.9461, 0.7922], ["O", 0.5708, 0.8591, 0.9517], ["O", 0.9868, 0.5154, 0.7285], ["Nb", 0.1421, 0.5381, 0.9173], ["O", 0.7388, 0.6265, 0.5322], ["Si", 0.6669, 0.8915, 0.9199], ["Nb", 0.556, 0.6365, 0.6281], ["O", 0.6886, 0.7989, 0.888], ["Nb", 0.4353, 0.9614, 0.939], ["Si", 0.2109, 0.9136, 0.5495], ["O", 0.2089, 0.4323, 0.9481], ["O", 0.9332, 0.2919, 0.7465], ["O", 0.9118, 0.7755, 0.8937], ["O", 0.4293, 0.1207, 0.9193], ["O", 0.2482, 0.4062, 0.6635], ["O", 0.0871, 0.6399, 0.4492], ["O", 0.2314, 0.8324, 0.8438], ["O", 0.6058, 0.5742, 0.6794], ["Nb", 0.5853, 0.471, 0.7179], ["O", 0.8829, 0.1651, 0.5988], ["O", 0.4133, 0.3709, 0.5946], ["O", 0.704, 0.1701, 0.7395], ["O", 0.1807, 0.0927, 0.7485], ["Si", 0.1769, 0.3142, 0.6914], ["O", 0.7807, 0.9309, 0.9419], ["O", 0.5596, 0.0627, 0.79], ["Nb", 0.8333, 0.7962, 0.6183], ["Si", 0.4647, 0.8327, 0.5615], ["O", 0.4799, 0.7149, 0.8961], ["O", 0.6874, 0.7459, 0.465], ["O", 0.5298, 0.8219, 0.7646], ["O", 0.446, 0.4233, 0.696], ["Si", 0.3466, 0.5011, 0.6761], ["Si", 0.2239, 0.6396, 0.7431], ["O", 0.6007, 0.1278, 0.4286], ["O", 0.1354, 0.1868, 0.9725], ["O", 0.349, 0.9037, 0.899], ["Nb", 0.948, 0.9072, 0.9221], ["O", 0.7507, 0.2489, 0.4658], ["Si", 0.3126, 0.1389, 0.5114], ["O", 0.5772, 0.9559, 0.4653], ["O", 0.7272, 0.3852, 0.7075], ["O", 0.5914, 0.5237, 0.5968], ["Si", 0.8999, 0.0844, 0.6362], ["O", 0.9421, 0.0691, 0.9118], ["O", 0.3568, 0.958, 0.4343], ["Si", 0.8511, 0.6961, 0.5488], ["Si", 0.0863, 0.3507, 0.8457], ["O", 0.5484, 0.552, 0.4683], ["O", 0.1549, 0.4376, 0.8726], ["O", 0.2849, 0.1519, 0.4672], ["Nb", 0.0392, 0.7844, 0.4823], ["O", 0.9876, 0.5628, 0.9022], ["O", 0.5152, 0.7589, 0.5259], ["Nb", 0.2681, 0.1794, 0.9448], ["Nb", 0.2113, 0.9892, 0.4537], ["O", 0.373, 0.1816, 0.7677], ["O", 0.3746, 0.3891, 0.4439], ["O", 0.9343, 0.3858, 0.6042], ["O", 0.3228, 0.1592, 0.6079], ["O", 0.1257, 0.0521, 0.8257], ["O", 0.7689, 0.5928, 0.8906], ["O", 0.5519, 0.1822, 0.583], ["O", 0.8495, 0.159, 0.6728], ["O", 0.181, 0.4397, 0.5901], ["O", 0.5751, 0.1043, 0.9745], ["Nb", 0.2741, 0.3023, 0.5856], ["O", 0.5717, 0.5038, 0.8908], ["Nb", 0.9017, 0.2275, 0.9101], ["O", 0.5745, 0.3045, 0.9456], ["O", 0.331, 0.7029, 0.7629], ["O", 0.1378, 0.2445, 0.6137], ["O", 0.9301, 0.4391, 0.4604], ["O", 0.9561, 0.769, 0.6532], ["O", 0.9186, 0.8018, 0.4511], ["Nb", 0.4773, 0.689, 0.7885], ["O", 0.5865, 0.3681, 0.5312], ["O", 0.1772, 0.3397, 0.7364], ["O", 0.3964, 0.8615, 0.983], ["Nb", 0.5748, 0.3463, 0.5791], ["O", 0.3559, 0.951, 0.7478], ["O", 0.7452, 0.4513, 0.9541], ["O", 0.5991, 0.6514, 0.9783], ["O", 0.2353, 0.1934, 0.683], ["O", 0.2277, 0.1245, 0.8931], ["O", 0.6954, 0.7353, 0.6342], ["O", 0.8845, 0.6545, 0.5919], ["O", 0.8102, 0.3461, 0.8872], ["O", 0.2021, 0.8205, 0.4647], ["O", 0.2441, 0.6529, 0.9008], ["Nb", 0.3394, 0.736, 0.8677], ["O", 0.1044, 0.621, 0.968], ["O", 0.3769, 0.63, 0.8308], ["O", 0.5541, 0.3331, 0.7547], ["Nb", 0.6834, 0.0669, 0.4725], ["Si", 0.8499, 0.292, 0.5851], ["Nb", 0.3151, 0.0693, 0.7137], ["Nb", 0.5937, 0.1639, 0.9135], ["O", 0.0081, 0.4173, 0.8137], ["O", 0.7519, 0.1647, 0.9249], ["Nb", 0.817, 0.2541, 0.7152], ["O", 0.0975, 0.9197, 0.8984], ["O", 0.0154, 0.2623, 0.8714], ["O", 0.4428, 0.1174, 0.5216], ["O", 0.0356, 0.0668, 0.6445], ["O", 0.8141, 0.8253, 0.5634], ["Si", 0.8811, 0.6461, 0.9111], ["O", 0.1215, 0.0855, 0.4251], ["Nb", 0.1915, 0.0873, 0.6301], ["O", 0.8679, 0.3062, 0.5394], ["O", 0.1699, 0.5433, 0.7716], ["O", 0.0371, 0.5546, 0.6535], ["O", 0.261, 0.2447, 0.5356], ["Nb", 0.617, 0.6538, 0.8764], ["O", 0.9797, 0.1945, 0.473], ["O", 0.8401, 0.9619, 0.6301], ["O", 0.3364, 0.0357, 0.8226], ["O", 0.8259, 0.0208, 0.458], ["Nb", 0.2308, 0.1424, 0.7957], ["O", 0.6022, 0.2629, 0.8751], ["O", 0.0475, 0.9578, 0.4746], ["Nb", 0.0588, 0.4276, 0.762], ["O", 0.9446, 0.2905, 0.9555], ["Nb", 0.0673, 0.4226, 0.6286], ["O", 0.451, 0.8322, 0.8292], ["Nb", 0.9872, 0.6694, 0.6959], ["Nb", 0.5382, 0.1813, 0.751], ["O", 0.3294, 0.8477, 0.5567], ["O", 0.1192, 0.7157, 0.7265], ["Nb", 0.6163, 0.6621, 0.4985], ["O", 0.6632, 0.0913, 0.5262], ["Nb", 0.2045, 0.9825, 0.8666], ["O", 0.1103, 0.8374, 0.5346], ["O", 0.7259, 0.3277, 0.5995], ["O", 0.3688, 0.266, 0.9727], ["O", 0.295, 0.0312, 0.9631], ["Nb", 0.6773, 0.4009, 0.9123], ["O", 0.1751, 0.281, 0.8164], ["O", 0.1822, 0.9851, 0.5889], ["O", 0.8606, 0.6948, 0.7182], ["O", 0.4053, 0.5787, 0.6441]]}, "definitions": "The barrier for holes is the channel's valence edge less the insulator's, and that for electrons is the insulator's conduction edge less the channel's. By our own rule, the glass's valence edge passes over one filled level for every 20 anions, which in oxides usually puts it 0.2 to 0.7 eV under the highest, and with nitrogen can put it further. Its conduction edge passes over up to as many empty levels that are spread over fewer than ten atoms.", "run_times": ["r²SCAN and HSE06 on the channel's crystal in our DFT code (8 atoms): 322 s on 16 vCPUs (Intel Xeon).", "melt, quench and vibrations of the glass with PET-MAD, 6 runs (104 atoms): 1,826 to 2,383 s each on 4 vCPUs (AMD EPYC, Intel Xeon).", "r²SCAN relaxation of the glass in our DFT code, 6 runs (104 atoms): 190 to 416 s each on 16 vCPUs (AMD EPYC).", "levels of the glass in our DFT code, once with HSE06 and twice with dielectric-dependent PBE0, 6 runs (104 atoms): 345 to 528 s each on 16 vCPUs (AMD EPYC).", "melt and quench of the insulator on the channel with PET-MAD, 10 runs (244 atoms): 637 to 1,493 s each on 16 vCPUs (AMD EPYC, Intel Xeon).", "r²SCAN relaxation of the stack in our DFT code, 10 runs (244 atoms): 249 to 1,093 s each on 16 vCPUs (AMD EPYC, Intel Xeon)."]}